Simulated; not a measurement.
{"formula": "NiRu3Rh2", "space_group": "P-1", "property": "magnetic ground state among collinear orders", "method": {"name": "r²SCAN", "program": "dft", "known_error": "On metals of V to Ni other than oxides and halides in our tests, it told rightly whether a magnet has a net moment or is an antiferromagnet in 82 of 96, made strong magnets' net moments 14% too large on average, and gave moments to 13 of 22 that have no magnetic order. Its competing phases and elements may have used any of our builds. Put on one zero, their energies agreed within 0.13 meV per atom in nine of ten, but about one magnetic run in fifty ended in another state."}, "notes": ["The moments are spins alone, and a site's is that within a sphere whose radius is about 0.4 of its atom's shortest bond.", "A label such as Ru1 counts that element's sites, in the structure's order.", "The polarisation is averaged over about 0.1 eV.", "Moments that are too large can reverse the polarisation's sign, as they do in iron.", "In our tests r²SCAN made most magnetic metals' net moments too large, a few by over half. A weak moment can be several times too large, and even a large one may not be real."], "caution": "Some of these results are doubtful; see the notes after them.", "structure": {"cell": {"a": 4.631, "b": 5.027, "c": 6.816, "alpha": 83.46, "beta": 89.94, "gamma": 89.95}, "sites": [["Ni", "2i", 0.0846, 0.4143, 0.335], ["Ru", "2i", 0.0829, 0.7538, 0.9981], ["Ru", "2i", 0.4129, 0.0812, 0.1661], ["Ru", "2i", 0.4129, 0.7482, 0.5024], ["Rh", "2i", 0.0811, 0.0883, 0.6639], ["Rh", "2i", 0.4191, 0.4199, 0.8317]], "relaxed_in": "r²SCAN", "starting_structure": "a calculated one from the Alexandria database"}, "values": {"magnetic_order": "ferromagnetic", "kind_of_order_is_decided_in_this_method": false, "net_moment_μB_per_formula_unit": 0.7, "magnetisation_T": 0.1, "site_moments_μB": {"Ni": 0.39, "Ru1": 0.05, "Ru2": 0.06, "Ru3": 0.1, "Rh1": 0.09, "Rh2": 0.05}, "spin_polarisation_at_fermi_level_percent": 4, "list_of_orders": [{"order": "parallel spins", "energy_meV_per_magnetic_atom": 0}, {"order": "spins opposed in 1/3 of the Ni–Ni pairs at 4.63 Å", "energy_meV_per_magnetic_atom": 1.1}, {"order": "no moments", "energy_meV_per_magnetic_atom": 4.2}]}, "ground_state": {"method": "r²SCAN", "program": "dft", "energy_above_hull_meV_per_atom": 70}, "notes_on_the_results": {"notes": ["By their coarse meshes of k-points, the list's energies can be several meV off.", "The magnetic order is undecided, since the lowest states are too close to rank with confidence. One of them has opposed spins and no net moment, and the values are for another. DFT often gives a metal weak moments that the real one lacks, so this one's may not be real.", "This is the lowest state found from 17 collinear starts. The list's distances and energies, per Ni, are from rougher runs with fewer k-points, on the structure relaxed from parallel spins. With the two compared states relaxed and with the full k-points, the best other state lies 1.0 meV per Ni higher."]}}